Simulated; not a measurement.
{"fragment": "Al(CH3)2Cl", "formula": "AlC2H6Cl", "covered_by": "Br*, 9 in the cell, or 7.7 a nm²", "face": "Al₃Sc(111)", "about": "Part of a network of reactions for the thermal atomic layer deposition of Al3Sc on itself. The slab was cut from the crystal at rev-vdW-DF2's lattice (a = 4.094 Å), and is 7.3 Å thick, with its lowest 50% of atoms held and Al and Sc outermost. In rev-vdW-DF2 it had the lowest surface energy of 9 endings of 5 low-index faces that aren't polar, each in its smallest cell, at chemical potentials midway between those of the film's equilibria with its two neighbouring solids. In rev-vdW-DF2's tests of this slab with Cl, CO and an adatom, a finer k-mesh than the energies' moved an energy of adsorption by up to 0.03 eV (2.3%), a wider cell (where the site was the same) by 0.04 eV (2.8%), and more held layers by 0.11 eV (7.6%), where the percentages are of those energies' mean size.", "method": "Plane-wave PAW DFT in our DFT code. rev-vdW-DF2 made the structures and vibrations, from starts that learned potentials proposed, and r²SCAN+rVV10, optB88-vdW and RPBE are single points on those structures. optB88-vdW is close kin to rev-vdW-DF2, so their agreement shows little. RPBE has no dispersion, so it binds large fragments too weakly, to the slab and to each other. A star marks what is adsorbed. Energies are electronic, with no zero-point energy unless they say so. PET-MAD ran with D3 dispersion. The slab is Al48Sc16, with its lowest 32 atoms held, in a cell of 1.16 nm² by 27.5 Å, with a dipole correction. Its k-mesh is 2×2 shifted for structures and 3×3 shifted for energies, which are extrapolated from a Gaussian smearing of 0.2 eV. Each energy had a search for lower electronic states. rev-vdW-DF2's also tested for a magnet, and the other methods have spin only where it found one. In a bond or a structure the slab's atoms are marked (s) and the layer's (l), and z is from the slab's highest atom under the layer alone. Atoms count as bonded within 1.22 times the sum of their covalent radii plus 0.1 Å, and hollows of different stacking aren't told apart. Wavenumbers are with the slab held still, so by the reduced mass the stretch of a bond to one of its atoms is too low, by up to about half where that atom is much the lighter. The layer is held still too, so the stretch of a heavy atom's bond to one of its light atoms can be several times too low. The layer's copies are spectators, and whatever the equation names is added to them. Every structure has that same count, which stay whole on the slab but are arranged anew, and its energy is taken against the layer alone, as its own search arranged it, which needn't be the lowest way. What is added can squeeze the spectators into the rest of a small cell, which can cost more than on a wide face at this coverage. Only a metal atom that is added, bare or in a complex, may bond to spectators, and not if one of its ligands is their like. Any other bond to one counts as another species, and so as another step. Whether such a layer would form, or last at a process's temperature, isn't tested here.", "the_layer_alone_in_rev-vdW-DF2": {"copies_by_their_bonds": {"Br to 1 Al and 1 Sc": 6, "Br to 2 Al and 1 Sc": 3}}, "known_errors": ["Against 9 binding energies of H, O and small molecules on Ru, Rh and Ir, derived from measurements, the mean absolute error was 0.33 eV (29% of the mean size) in rev-vdW-DF2, 0.49 (43%) in r²SCAN+rVV10, 0.33 (29%) in optB88-vdW and 0.29 (25%) in RPBE. In rev-vdW-DF2, all of them were too strong. RPBE's error is mostly that of NH₃ and two alkanes, which it binds too weakly or not at all. In rev-vdW-DF2, 7 differences between them of over 0.2 eV (0.61 on average) were 25% off, and 100% had the right sign. So rev-vdW-DF2 missed our pass mark (0.2 eV and 25%, with differences under 50% off and 85% right in sign). Trends between faces are barely tested. No measured case had a halogen, a precursor or a large ligand, or was on Mo or a compound.", "In all 26 whole reactions that were checked against tabulated enthalpies (of metal halides, carbonyls and RuO₄), all four methods put the way from the gaseous precursor to the film too far uphill, by a mean 1.6 to 1.9 eV a molecule (47% to 57% of the mean size). Their spread doesn't show this error, and how it's shared among the steps is unknown.", "That check is of clean faces. Among spectators only two values were checked, water's binding among O on Ru and CO's barrier to burning among O on Rh (with 0.44 of a layer, against the measured 0.5), and the mean absolute error was 0.18 eV (20% of the mean size) in rev-vdW-DF2, 0.33 (37%) in r²SCAN+rVV10, 0.18 (21%) in optB88-vdW and 0.27 (30%) in RPBE. These are too few for a pass.", "A lower arrangement may exist. A fragment that is no step's reactant has seldom had such a start.", "Of 161 random states and tops on covered faces, a search twice as long from another seed found one lower by over 0.1 eV for 29 (18%), by 1.12 eV at most, and only a higher one for 25. It found one for 1 of the 2 that had none.", "In 14 random cases with no spin in the narrower cells, VASP's r²SCAN+rVV10 gave the saddles' heights over their two ends within 0.008 eV of this program's on average (1.0% of their mean size), and 0.04 eV at worst."], "search": "The learned potential PET-MAD relaxed 56 starts, and then 48 changes to the lowest. The starts brought the free molecule down onto the layer or into a hole in it, or took its poses from the clean face, so a lower form may lie behind a barrier. Some were set aside, as a spectator rose out of contact with the slab (2 starts); it broke up (1 start); one of the slab's atoms left its site (1 start). Another learned potential relaxed the lowest again. DFT relaxed 5 of the proposed structures.", "reaction": "Al(CH3)2Cl(g) → Al(CH3)2Cl*", "its_energy_eV": {"covered": {"rev-vdW-DF2": -0.49, "r²SCAN+rVV10": -0.53, "optB88-vdW": -0.63, "RPBE": 0.17, "range": "0.80 eV, 176% of their mean size (0.14 eV without RPBE)", "signs": "differ, but only by RPBE's"}, "clean": {"rev-vdW-DF2": -1.43, "r²SCAN+rVV10": -1.5, "optB88-vdW": -1.48, "RPBE": -0.59}}, "rise_from_the_clean_face_eV": {"rev-vdW-DF2": 0.94, "r²SCAN+rVV10": 0.96, "optB88-vdW": 0.85, "RPBE": 0.76, "range": "0.20 eV, 23% of their mean size (0.11 eV without RPBE)", "signs": "agree"}, "in_rev-vdW-DF2": {"bonded": "it lies clear of the slab; Al to a spectator's Br", "bonded_on_the_clean_face": "Al to 2 Al and 1 Sc; Cl to 1 Sc", "bonds_to_the_slab_Å": "none, and the nearest contact is 4.43 Å", "own_bonds_Å": {"Al1–C2": 1.96, "Al1–C6": 1.96, "Al1–Cl10": 2.15}, "bader_charge_e": -0.01, "bader_charges_e": {"Al1": 2.26, "C2": -0.72, "C6": -0.72, "Cl10": -0.82}, "work_function_eV": {"the_layer_alone": 4.85, "with_it": 5.17}, "wavenumbers_cm-1": "27 30 41 59 83 86 93 117 160 164 172 416 578 579 618 671 695 722 1181 1183 1395 1396 1400 1405 2929 2930 2996 2997 3010 3013", "to_the_nearest_spectators_Å": ["Al1–Br(l) 2.87", "H8–Br(l) 3.35", "H4–Br(l) 3.37"], "structure_Å": "Al1 0.00 0.00 4.91; C2 1.94 0.28 4.88; H3 2.37 0.06 5.88; H4 2.20 1.31 4.63; H5 2.44 -0.39 4.16; C6 -1.34 1.36 5.35; H7 -1.39 1.51 6.44; H8 -2.34 1.07 5.01; H9 -1.09 2.34 4.91; Cl10 -0.66 -2.04 4.98; Br(l) -0.48 0.31 2.10; Br(l) -3.74 1.77 2.05; Br(l) 4.40 1.64 2.11"}, "notes": ["Al(CH3)2Cl* is bound differently on the clean face (Al to 2 Al and 1 Sc; Cl to 1 Sc), so the two faces' values are of unlike states."], "doubts": ["Some of these results are doubtful; see the notes after them."], "notes_on_the_results": {"doubts": ["In rev-vdW-DF2 2 of 5 starts of Al(CH3)2Cl* on the clean face didn't stay as they were. The lowest of those became Al(CH3)2* + Cl*, 0.12 eV below the given state, which may be short-lived."]}, "run_times": ["a search for a fragment's layers with the learned potential PET-MAD (80 atoms): 1,519 s on 16 vCPUs (AMD EPYC).", "anneals by molecular dynamics, and relaxations with a learned potential, and not DFT (73 atoms): 122 s on one shared H100.", "relaxations with a learned potential, and not DFT, 2 runs (73 to 83 atoms): 1 s each on one shared H100.", "rev-vdW-DF2 relaxation of a slab in our DFT code, 9 runs (73 to 83 atoms): 44 to 352 s each on 16 vCPUs (AMD EPYC, Intel Xeon).", "rev-vdW-DF2 single point on a slab in our DFT code, with a search for lower electronic states, 7 runs (73 to 83 atoms): 13 to 427 s each on 16 vCPUs (AMD EPYC, Intel Xeon).", "a search for a fragment's poses with the learned potential PET-MAD (74 atoms): 777 s on 16 vCPUs (AMD EPYC).", "a search for a fragment's poses among spectators with the learned potential PET-MAD (83 atoms): 601 s on 16 vCPUs (Intel Xeon).", "r²SCAN+rVV10 single point on a slab in our DFT code, with a search for lower electronic states, 4 runs (73 to 83 atoms): 118 to 292 s each on 16 vCPUs (AMD EPYC, Intel Xeon).", "optB88-vdW single point on a slab in our DFT code, with a search for lower electronic states, 4 runs (73 to 83 atoms): 25 to 85 s each on 16 vCPUs (AMD EPYC, Intel Xeon).", "RPBE single point on a slab in our DFT code, with a search for lower electronic states, 4 runs (73 to 83 atoms): 15 to 25 s each on 16 vCPUs (AMD EPYC).", "rev-vdW-DF2 force constants of an adsorbate by finite differences in our DFT code, 2 runs (83 atoms): 306 to 359 s each on 16 vCPUs (AMD EPYC).", "rev-vdW-DF2 relaxation with a molecule's height held in our DFT code, with the learned potential PET-MAD choosing the steps (83 atoms): 255 s on 16 vCPUs (Intel Xeon)."]}